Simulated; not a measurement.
{"formula": "PdAu3", "space_group": "Pm-3m", "property": "formation and cohesive energy", "units": {"formation energy": "eV per atom", "cohesive energy": "eV per atom"}, "notes": ["These energies are for 0 K, without zero-point motion, and without spin–orbit coupling unless their method names it.", "The starting structure is a calculated one from the Materials Project, with 4 atoms in the primitive cell.", "It usually exists as a random alloy. This is an ordered model of it, of the Cu₃Au type.", "A method without structure_from relaxed the crystal itself. Its time sums all of its runs on this crystal, with any search of magnetic orders. A method with structure_from starts from that ground state, whose runs its time leaves out, and so does one with relaxed_again_from, which then relaxes the crystal by its own method. Runs on elements and free atoms, which many crystals share, are mostly left out too. Machines differ, so like runs' times can differ severalfold. K-points are counted before symmetry."], "calculated": {"learned potentials": [{"method": "MACE-MPA-0 (a learned potential that was trained on PBE), at its own relaxed structure and not DFT's", "program": "UPET 0.3.1; MACE 0.3.16; ASE 3.30", "values": {"formation energy": -0.076}, "vCPU_hours": 0.6, "longest_run": "The learned potentials MACE-MPA-0, PET-MAD, PET-OMat and PET-OMATPES, relaxation in each (28 atoms): 35 s on 4 vCPUs (AMD EPYC)", "time_is_shared_with": ["PET-MAD", "PET-OMATPES", "PET-OMat"]}, {"method": "PET-MAD (a learned potential that was trained on r²SCAN), at its own relaxed structure and not DFT's", "program": "UPET 0.3.1; MACE 0.3.16; ASE 3.30", "values": {"formation energy": -0.081}, "vCPU_hours": 0.6, "longest_run": "The learned potentials MACE-MPA-0, PET-MAD, PET-OMat and PET-OMATPES, relaxation in each (28 atoms): 35 s on 4 vCPUs (AMD EPYC)", "time_is_shared_with": ["PET-OMATPES", "PET-OMat", "MACE-MPA-0"]}, {"method": "PET-OMat (a learned potential that was trained on PBE), at its own relaxed structure and not DFT's", "program": "UPET 0.3.1; MACE 0.3.16; ASE 3.30", "values": {"formation energy": -0.098}, "vCPU_hours": 0.6, "longest_run": "The learned potentials MACE-MPA-0, PET-MAD, PET-OMat and PET-OMATPES, relaxation in each (28 atoms): 35 s on 4 vCPUs (AMD EPYC)", "time_is_shared_with": ["PET-MAD", "PET-OMATPES", "MACE-MPA-0"]}, {"method": "PET-OMATPES (a learned potential that was trained on r²SCAN), at its own relaxed structure and not DFT's", "program": "UPET 0.3.1; MACE 0.3.16; ASE 3.30", "values": {"formation energy": -0.087}, "vCPU_hours": 0.6, "longest_run": "The learned potentials MACE-MPA-0, PET-MAD, PET-OMat and PET-OMATPES, relaxation in each (28 atoms): 35 s on 4 vCPUs (AMD EPYC)", "time_is_shared_with": ["PET-MAD", "PET-OMat", "MACE-MPA-0"]}], "the local density approximation": [{"method": "LDA", "program": "our DFT code", "notes": ["Its PAW files were made for PBE, and in tests two programs' LDA formation energies typically differed by 0.01 eV per atom, and by 0.02 in oxides."], "values": {"formation energy": -0.078}, "vCPU_hours": 0.053, "longest_run": "Our DFT code, LDA relaxation (4 atoms, 3,456 k-points, 5 steps): 10 s on 4 vCPUs (Intel Xeon)"}], "GGAs": [{"method": "AM05", "program": "VASP 6.6.1", "values": {"formation energy": -0.075}}, {"method": "BLYP", "program": "our DFT code", "notes": ["Its formation energy is from fcc Pd (space group Fm-3m, ferromagnetic in BLYP, unlike the real metal) and fcc Au (space group Fm-3m)."], "values": {"formation energy": -0.074}, "vCPU_hours": 0.05, "longest_run": "Our DFT code, BLYP relaxation (4 atoms, 2,916 k-points, 3 steps): 6 s on 4 vCPUs (AMD EPYC)"}, {"method": "PBE", "program": "VASP 6.6.1", "notes": ["Its formation energy is from fcc Pd (space group Fm-3m, ferromagnetic in PBE, unlike the real metal) and fcc Au (space group Fm-3m)."], "values": {"formation energy": -0.073}}, {"method": "PBE", "program": "our DFT code", "values": {"formation energy": -0.075}, "vCPU_hours": 0.049, "longest_run": "Our DFT code, PBE relaxation (4 atoms, 3,456 k-points, 4 steps): 7 s on 4 vCPUs (AMD EPYC)"}, {"method": "PBEsol", "program": "our DFT code", "values": {"formation energy": -0.077}, "vCPU_hours": 0.047, "longest_run": "Our DFT code, PBEsol relaxation (4 atoms, 3,456 k-points, 5 steps): 7 s on 4 vCPUs (AMD EPYC)"}, {"method": "PBEsol", "program": "VASP 6.6.1", "values": {"formation energy": -0.074}, "notes_on_the_results": {"notes": ["Its formation energy is from fcc Pd (space group Fm-3m, ferromagnetic in PBEsol, unlike the real metal) and fcc Au (space group Fm-3m)."]}}, {"method": "revPBE", "program": "our DFT code", "values": {"formation energy": -0.074}, "vCPU_hours": 0.051, "longest_run": "Our DFT code, revPBE relaxation (4 atoms, 3,456 k-points, 4 steps): 7 s on 4 vCPUs (AMD EPYC)", "notes_on_the_results": {"notes": ["Its formation energy is from fcc Pd (space group Fm-3m, ferromagnetic in revPBE, unlike the real metal) and fcc Au (space group Fm-3m)."]}}, {"method": "RPBE", "program": "our DFT code", "notes": ["Its formation energy is from fcc Pd (space group Fm-3m, ferromagnetic in RPBE, unlike the real metal) and fcc Au (space group Fm-3m)."], "values": {"formation energy": -0.074}, "vCPU_hours": 0.056, "longest_run": "Our DFT code, RPBE relaxation (4 atoms, 3,456 k-points, 4 steps): 10 s on 4 vCPUs (Intel Xeon)"}], "GGAs with dispersion forces": [{"method": "BEEF-vdW", "program": "VASP 6.6.1", "values": {"formation energy": -0.077}, "notes_on_the_results": {"notes": ["Its formation energy is from fcc Pd (space group Fm-3m, ferromagnetic in BEEF-vdW, unlike the real metal) and fcc Au (space group Fm-3m)."]}}, {"method": "optB86b-vdW", "program": "VASP 6.6.1", "values": {"formation energy": -0.075}, "notes_on_the_results": {"notes": ["Its formation energy is from fcc Pd (space group Fm-3m, ferromagnetic in optB86b-vdW, unlike the real metal) and fcc Au (space group Fm-3m)."]}}, {"method": "optB88-vdW", "program": "VASP 6.6.1", "values": {"formation energy": -0.076}, "notes_on_the_results": {"notes": ["Its formation energy is from fcc Pd (space group Fm-3m, ferromagnetic in optB88-vdW, unlike the real metal) and fcc Au (space group Fm-3m)."]}}, {"method": "PBE+D3", "program": "our DFT code", "values": {"formation energy": -0.079}, "vCPU_hours": 0.049, "longest_run": "Our DFT code, PBE+D3 relaxation (4 atoms, 3,456 k-points, 5 steps): 7 s on 4 vCPUs (AMD EPYC)"}, {"method": "rev-vdW-DF2", "program": "VASP 6.6.1", "values": {"formation energy": -0.075}, "notes_on_the_results": {"notes": ["Its formation energy is from fcc Pd (space group Fm-3m, ferromagnetic in rev-vdW-DF2, unlike the real metal) and fcc Au (space group Fm-3m)."]}}, {"method": "revPBE+D3", "program": "our DFT code", "values": {"formation energy": -0.08}, "vCPU_hours": 0.049, "longest_run": "Our DFT code, revPBE+D3 relaxation (4 atoms, 3,456 k-points, 5 steps): 6 s on 4 vCPUs (AMD EPYC)"}, {"method": "rVV10", "program": "VASP 6.6.1", "values": {"formation energy": -0.071}, "notes_on_the_results": {"notes": ["Its formation energy is from fcc Pd (space group Fm-3m, ferromagnetic in rVV10, unlike the real metal) and fcc Au (space group Fm-3m)."]}}, {"method": "vdW-DF-cx", "program": "VASP 6.6.1", "values": {"formation energy": -0.075}}, {"method": "vdW-DF2", "program": "VASP 6.6.1", "values": {"formation energy": -0.074}, "notes_on_the_results": {"notes": ["Its formation energy is from fcc Pd (space group Fm-3m, ferromagnetic in vdW-DF2, unlike the real metal) and fcc Au (space group Fm-3m)."]}}, {"method": "vdW-DF3-opt2", "program": "VASP 6.6.1", "values": {"formation energy": -0.075}, "notes_on_the_results": {"notes": ["Its formation energy is from fcc Pd (space group Fm-3m, ferromagnetic in vdW-DF3-opt2, unlike the real metal) and fcc Au (space group Fm-3m)."]}}, {"method": "BEEF-vdW, with its ensemble's spread", "program": "VASP 6.6.1", "relaxed_again_from": "r²SCAN", "uncertainty_of_the_calculation": {"formation energy": 0.01}, "values": {"formation energy": -0.077}}], "meta-GGAs": [{"method": "LAK", "program": "VASP 6.6.1", "notes": ["Its formation energy is from fcc Pd (space group Fm-3m, ferromagnetic in LAK, unlike the real metal) and fcc Au (space group Fm-3m)."], "values": {"formation energy": -0.095}}, {"method": "MS2", "program": "VASP 6.6.1", "values": {"formation energy": -0.073}, "notes_on_the_results": {"notes": ["Its formation energy is from fcc Pd (space group Fm-3m, ferromagnetic in MS2, unlike the real metal) and fcc Au (space group Fm-3m)."]}}, {"method": "OFR2", "program": "VASP 6.6.1", "notes": ["In our tests this functional took one or more elements, which it isn't run on, to energies that seem too low by over 0.1 eV per atom. A compound could do the same."], "values": {"formation energy": -0.076}, "notes_on_the_results": {"notes": ["Its formation energy is from fcc Pd (space group Fm-3m, ferromagnetic in OFR2, unlike the real metal) and fcc Au (space group Fm-3m)."]}}, {"method": "revTPSS", "program": "VASP 6.6.1", "notes": ["In our tests this functional took one or more elements, which it isn't run on, to energies that seem too low by over 0.1 eV per atom. A compound could do the same."], "values": {"formation energy": -0.074}, "notes_on_the_results": {"notes": ["Its formation energy is from fcc Pd (space group Fm-3m, ferromagnetic in revTPSS, unlike the real metal) and fcc Au (space group Fm-3m)."]}}, {"method": "r²SCAN", "program": "our DFT code", "values": {"formation energy": -0.087, "cohesive energy": 3.68}, "vCPU_hours": 0.057, "longest_run": "Our DFT code, r²SCAN relaxation (4 atoms, 3,456 k-points, 4 steps): 7 s on 4 vCPUs (AMD EPYC)"}, {"method": "r²SCAN", "program": "VASP 6.6.1", "values": {"formation energy": -0.083, "cohesive energy": 3.65}}, {"method": "r²SCAN", "program": "ABINIT 10.8.3", "values": {"formation energy": -0.084}}, {"method": "r²SCAN+D3", "program": "our DFT code", "values": {"formation energy": -0.089}, "vCPU_hours": 0.054, "longest_run": "Our DFT code, r²SCAN+D3 relaxation (4 atoms, 3,456 k-points, 6 steps): 9 s on 4 vCPUs (AMD EPYC)", "notes_on_the_results": {"notes": ["Its formation energy is from fcc Pd (space group Fm-3m, ferromagnetic in r²SCAN+D3, unlike the real metal; the moments lower it by about 10 meV per atom) and fcc Au (space group Fm-3m)."]}}, {"method": "r²SCAN+D4", "program": "our DFT code", "values": {"formation energy": -0.093}, "vCPU_hours": 0.056, "longest_run": "Our DFT code, r²SCAN+D4 relaxation (4 atoms, 3,456 k-points, 6 steps): 9 s on 4 vCPUs (AMD EPYC)", "notes_on_the_results": {"notes": ["Its formation energy is from fcc Pd (space group Fm-3m, ferromagnetic in r²SCAN+D4, unlike the real metal; the moments lower it by about 10 meV per atom) and fcc Au (space group Fm-3m)."]}}, {"method": "r²SCAN+rVV10", "program": "our DFT code", "values": {"formation energy": -0.087, "cohesive energy": 4.06}, "vCPU_hours": 0.081, "longest_run": "Our DFT code, r²SCAN+rVV10 relaxation (4 atoms, 3,456 k-points, 6 steps): 7 s on 16 vCPUs (Intel Xeon)", "notes_on_the_results": {"notes": ["Its formation energy is from fcc Pd (space group Fm-3m, ferromagnetic in r²SCAN+rVV10, unlike the real metal; the moments lower it by about 10 meV per atom) and fcc Au (space group Fm-3m)."]}}, {"method": "r²SCAN-L", "program": "VASP 6.6.1", "notes": ["In our tests this functional took one or more elements, which it isn't run on, to energies that seem too low by over 0.1 eV per atom. A compound could do the same."], "values": {"formation energy": -0.08}, "notes_on_the_results": {"notes": ["Its formation energy is from fcc Pd (space group Fm-3m, ferromagnetic in r²SCAN-L, unlike the real metal) and fcc Au (space group Fm-3m)."]}}, {"method": "SCAN", "program": "VASP 6.6.1", "notes": ["Its formation energy is from fcc Pd (space group Fm-3m, ferromagnetic in SCAN, unlike the real metal) and fcc Au (space group Fm-3m)."], "values": {"formation energy": -0.088}}, {"method": "r²SCAN+rVV10, corrected for spin–orbit coupling", "program": "our DFT code", "structure_from": "r²SCAN+rVV10", "spin_orbit_shift_from": {"formation energy": "r²SCAN+rVV10+SOC in our DFT code", "cohesive energy": "r²SCAN+rVV10+SOC in our DFT code"}, "values": {"formation energy": -0.094}, "vCPU_hours": 0.036, "longest_run": "Our DFT code, r²SCAN+rVV10+SOC single point with density of states (4 atoms, 2,048 k-points): 8 s on 16 vCPUs (Intel Xeon)", "notes_on_the_results": {"notes": ["Its formation energy is from fcc Pd (space group Fm-3m, ferromagnetic in r²SCAN+rVV10, unlike the real metal; the moments lower it by about 10 meV per atom) and fcc Au (space group Fm-3m)."]}}, {"method": "r²SCAN, corrected for spin–orbit coupling", "program": "our DFT code", "structure_from": "r²SCAN", "spin_orbit_shift_from": {"formation energy": "r²SCAN+SOC in our DFT code", "cohesive energy": "r²SCAN+SOC in our DFT code"}, "values": {"formation energy": -0.094}, "vCPU_hours": 0.071, "longest_run": "Our DFT code, r²SCAN+SOC single point with density of states (4 atoms, 2,048 k-points): 16 s on 16 vCPUs (Intel Xeon)"}], "hybrid functionals": [{"method": "B3LYP", "program": "our DFT code", "values": {"formation energy": -0.1}, "vCPU_hours": 1.3, "longest_run": "Our DFT code, B3LYP relaxation (4 atoms, 500 k-points, 6 steps): 2.8 min on 16 vCPUs (Intel Xeon)", "notes_on_the_results": {"notes": ["Its formation energy is from fcc Pd (space group Fm-3m, ferromagnetic in the lowest state that our search found in B3LYP, unlike the real metal) and fcc Au (space group Fm-3m)."]}}, {"method": "HSE06", "program": "our DFT code", "notes": ["Its formation energy is from fcc Pd (space group Fm-3m, ferromagnetic in the lowest state that our search found in HSE06, unlike the real metal; the moments lower it by about 50 meV per atom) and fcc Au (space group Fm-3m)."], "values": {"formation energy": -0.096}, "vCPU_hours": 1.1, "longest_run": "Our DFT code, HSE06 single point (4 atoms, 500 k-points, spin-polarised): 95 s on 16 vCPUs (Intel Xeon)"}, {"method": "HSE06", "program": "VASP 6.6.1", "notes": ["Its formation energy is from fcc Pd (space group Fm-3m, ferromagnetic in the lowest state that our search found in HSE06, unlike the real metal; the moments lower it by about 50 meV per atom) and fcc Au (space group Fm-3m)."], "values": {"formation energy": -0.088}}, {"method": "HSE06+D3", "program": "our DFT code", "values": {"formation energy": -0.098}, "vCPU_hours": 0.92, "longest_run": "Our DFT code, HSE06+D3 relaxation (4 atoms, 500 k-points, 5 steps): 96 s on 16 vCPUs (Intel Xeon)", "notes_on_the_results": {"notes": ["Its formation energy is from fcc Pd (space group Fm-3m, ferromagnetic in the lowest state that our search found in HSE06+D3, unlike the real metal; the moments lower it by about 50 meV per atom) and fcc Au (space group Fm-3m)."]}}, {"method": "HSEsol", "program": "our DFT code", "values": {"formation energy": -0.095}, "vCPU_hours": 1.0, "longest_run": "Our DFT code, HSEsol relaxation (4 atoms, 500 k-points, 5 steps): 1.9 min on 16 vCPUs (Intel Xeon)", "notes_on_the_results": {"notes": ["Its formation energy is from fcc Pd (space group Fm-3m, ferromagnetic in the lowest state that our search found in HSEsol, unlike the real metal) and fcc Au (space group Fm-3m)."]}}, {"method": "PBE0", "program": "our DFT code", "values": {"formation energy": -0.102}, "vCPU_hours": 1.2, "longest_run": "Our DFT code, PBE0 relaxation (4 atoms, 500 k-points, 4 steps): 98 s on 16 vCPUs (Intel Xeon)", "notes_on_the_results": {"notes": ["Its formation energy is from fcc Pd (space group Fm-3m, ferromagnetic in the lowest state that our search found in PBE0, unlike the real metal) and fcc Au (space group Fm-3m)."]}}, {"method": "r²SCAN0", "program": "our DFT code", "values": {"formation energy": -0.112}, "vCPU_hours": 1.3, "longest_run": "Our DFT code, r²SCAN0 relaxation (4 atoms, 500 k-points, 4 steps): 1.8 min on 16 vCPUs (Intel Xeon)", "notes_on_the_results": {"notes": ["Its formation energy is from fcc Pd (space group Fm-3m, ferromagnetic in the lowest state that our search found in r²SCAN0, unlike the real metal) and fcc Au (space group Fm-3m)."]}}, {"method": "r²SCANh", "program": "our DFT code", "values": {"formation energy": -0.097}, "vCPU_hours": 0.83, "longest_run": "Our DFT code, r²SCANh relaxation (4 atoms, 500 k-points, 4 steps): 96 s on 16 vCPUs (Intel Xeon)", "notes_on_the_results": {"notes": ["Its formation energy is from fcc Pd (space group Fm-3m, ferromagnetic in the lowest state that our search found in r²SCANh, unlike the real metal) and fcc Au (space group Fm-3m)."]}}, {"method": "HSE06, corrected for spin–orbit coupling", "program": "our DFT code", "structure_from": "HSE06", "spin_orbit_shift_from": {"formation energy": "r²SCAN+SOC in our DFT code"}, "notes": ["Its formation energy is from fcc Pd (space group Fm-3m, ferromagnetic in the lowest state that our search found in HSE06, unlike the real metal; the moments lower it by about 50 meV per atom) and fcc Au (space group Fm-3m)."], "values": {"formation energy": -0.102}, "vCPU_hours": 0.053, "longest_run": "Our DFT code, r²SCAN+SOC single point with density of states (4 atoms, 2,048 k-points): 12 s on 16 vCPUs (Intel Xeon)"}], "the RPA": [{"method": "RPA", "program": "VASP 6.6.1", "structure_from": "r²SCAN", "uncertainty_of_the_calculation": {"formation energy": 0.03, "cohesive energy": 0.09}, "notes": ["The RPA's orbitals, r²SCAN's and not PBEsol's, were chosen here partly because they matched measured energies and volumes slightly better, in tests that may have included this crystal."], "values": {"formation energy": -0.07, "cohesive energy": 3.43}}]}, "without_a_value": [{"methods": ["AFQMC on cohesion, on r²SCAN in our DFT code"], "why": "Our set-up doesn't run it: This set-up of AFQMC has no energy for a free atom of Pd."}, {"methods": ["diffusion Monte Carlo on cohesion, on r²SCAN in our DFT code"], "why": "Our set-up doesn't run it: As it's set up here, diffusion Monte Carlo takes only an insulator without moments, and this crystal isn't one."}], "notes_on_the_results": {"notes_on_several_methods": [{"methods": ["r²SCAN", "r²SCAN, corrected for spin–orbit coupling"], "note": "Its formation energy is from fcc Pd (space group Fm-3m, ferromagnetic in r²SCAN, unlike the real metal; the moments lower it by about 10 meV per atom) and fcc Au (space group Fm-3m)."}]}}